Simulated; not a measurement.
{"formula": "NiTi2S4", "space_group": "Cm", "property": "relaxed structure and formation energy", "method": {"name": "r²SCAN", "program": "dft", "known_error": "On compounds other than oxides and halides in our tests, it missed measured formation enthalpies by 0.06 eV per atom and volumes by 1.6% on average. Its competing phases and elements may have used any of our builds. Put on one zero, their energies agreed within 0.13 meV per atom in nine of ten, but about one magnetic run in fifty ended in another state."}, "notes": ["A learned potential took the relaxation's first steps, and DFT finished it. No distortion of lower symmetry was looked for, except any that an order of spins or orbitals brings, so the crystal may be unstable against one.", "The hull is built from a list of measured and predicted phases of these elements, in the same method. Most of those were relaxed by a learned potential and then loosely by DFT, which in a few left the potential's cell as it was.", "In our tests the cohesive energies of 22 transition metals missed by 0.4 eV per atom on average, and a compound carries its elements' errors in proportion.", "A label such as Ti1 counts that element's sites, in the structure's order."], "caution": "Some of these results are doubtful; see the notes after them.", "values": {"formation_energy_eV_per_atom": -1.343, "energy_above_hull_meV_per_atom": 0, "cohesive_energy_eV_per_atom": 5.03, "band_gap_eV": 0.0, "states_at_fermi_level_per_eV_per_atom": 0.07, "unenhanced_sommerfeld_coefficient_mJ_per_K2_per_mol_of_atoms": 0.18, "density_g_per_cm3": 3.92, "volume_Å3_per_atom": 17.1, "magnetic_order": "none", "dimensions_of_bonding": 3, "is_polar": true, "nearest_neighbours_Å": {"Ni–S": 2.15, "Ti–S": 2.37}, "neighbours": {"Ni": "4 S (2 at 2.15, 1 at 2.16 and 1 at 2.23 Å) and 3 Ti (2 at 2.81 and 1 at 2.88 Å) [NiS₄ tetrahedron]", "Ti1": "6 S (1 at 2.37, 2 at 2.45 and 3 at 2.46 Å) and 1 Ni at 2.88 Å [TiS₆ octahedron, angles 86 to 93°]", "Ti2": "6 S (1 at 2.43, 4 at 2.46 and 1 at 2.53 Å) and 2 Ni at 2.81 Å [TiS₆ octahedron, angles 87 to 94°]", "S1 and S4": "1 Ni at 2.16 to 2.23 Å and 3 Ti at 2.45 to 2.53 Å", "S2": "3 Ti (1 at 2.37 and 2 at 2.46 Å)", "S3": "2 Ni at 2.15 Å (109° apart) and 3 Ti (1 at 2.43 and 2 at 2.46 Å)"}, "shortest_distances_of_other_pairs_Å": {"Ti–Ti": 3.38, "Ni–Ni": 3.5}, "lowest_mixture_of_other_formulas": [{"formula": "NiTi3S6", "space_group": "R-3", "share_of_atoms": 0.714, "formation_energy_eV_per_atom": -1.395, "structure_is_from": "the Materials Project"}, {"formula": "NiTiS2", "space_group": "Pnma", "share_of_atoms": 0.286, "formation_energy_eV_per_atom": -1.189, "structure_is_by_analogy": true}], "energy_above_that_mixture_meV_per_atom": -7}, "structure": {"cell": {"a": 12.891, "b": 3.496, "c": 5.985, "beta": 117.44}, "sites": [["Ni", "2a", 0, 0, 0], ["Ti", "2a", 0.1856, 0, 0.5095], ["Ti", "2a", 0.6737, 0, 0.0141], ["S", "2a", 0.0582, 0, 0.714], ["S", "2a", 0.3009, 0, 0.2953], ["S", "2a", 0.5552, 0, 0.2345], ["S", "2a", 0.805, 0, 0.8035]], "relaxed_in": "r²SCAN", "before_relaxation": {"source": "a guess, made by putting other elements into another crystal's structure, and relaxing or resizing it with learned potentials", "space_group": "Cm", "cell": {"a": 12.949, "b": 3.49, "c": 5.988, "beta": 117.11}, "sites": [["Ni", "2a", 0, 0, 0], ["Ti", "2a", 0.1862, 0, 0.5121], ["Ti", "2a", 0.6726, 0, 0.0145], ["S", "2a", 0.0588, 0, 0.7145], ["S", "2a", 0.2997, 0, 0.2932], ["S", "2a", 0.5551, 0, 0.2361], ["S", "2a", 0.8054, 0, 0.8038]]}}, "notes_on_the_results": {"notes": ["The states at the Fermi level are averaged over about 0.1 eV. Its bands overlap so little that this average may be what gives it most of them, so they and the Sommerfeld coefficient are only rough.", "Through its 4 S, Ni shares edges with 3 Ti, and corners with 2 Ni (Ni–S–Ni 109°) and 6 Ti. Through its 6 S, Ti1 shares edges with 1 Ni and 6 Ti, and corners with 5 Ni. Through its 6 S, Ti2 shares edges with 2 Ni and 6 Ti, and a corner with 1 Ni.", "The formation energy is relative to ferromagnetic fcc Ni, ω-Ti (lower in r²SCAN than its usual form) and orthorhombic S₈.", "Another structure of this formula, one from the Materials Project in space group C2/m, lies 8 meV per atom above the crystal.", "The relaxed crystal is itself among the listed phases, one built by analogy with a form of NiZr₂S₄.", "No lower state came from starting with parallel or opposed spins.", "It has no gap, as the valence and conduction bands overlap, by at least 0.11 eV.", "Its bands, in r²SCAN, touch or overlap only slightly, and that functional can close a real gap."]}, "run_times": {"relaxation_and_ground_state": ["The learned potential PET-OMat, first guess at the structure, which DFT may not use (7 atoms): 10 s on 4 vCPUs (AMD EPYC).", "r²SCAN single point, 6 runs (7 atoms): from 11 s (288 k-points, light settings) to 26 s (288 k-points, spin-polarised, light settings) on 4 vCPUs, summing to 1.8 min.", "r²SCAN single point, 5 runs: from 8 s (7 atoms, 784 k-points) to 22 s (14 atoms, 144 k-points, spin-polarised, light settings) on 16 vCPUs (AMD EPYC), summing to 74 s.", "r²SCAN relaxation (7 atoms, 384 k-points, 6 steps): 16 s on 16 vCPUs (AMD EPYC).", "r²SCAN single point with band energies, 2 runs (7 atoms, 384 k-points): 16 s (bands at 483 k-points) and 25 s (bands at 1,710 k-points) on 16 vCPUs (AMD EPYC).", "r²SCAN single point with band energies (7 atoms, 384 k-points, bands at 12 k-points): 14 s on 4 vCPUs (AMD EPYC).", "Together these used 44 vCPU-minutes."]}}